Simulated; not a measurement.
{"formula": "FeCo3Al2", "space_group": "P4/mmm", "property": "magnetic ground state among collinear orders", "method": {"name": "r²SCAN", "program": "dft", "known_error": "On metals of V to Ni other than oxides and halides in our tests, it told rightly whether a magnet has a net moment or is an antiferromagnet in 82 of 96, made strong magnets' net moments 14% too large on average, and gave moments to 13 of 22 that have no magnetic order. Its competing phases and elements may have used one too. Put on one zero, their energies agreed within 0.13 meV per atom in nine of ten, but about one magnetic run in fifty ended in another state."}, "notes": ["The moments are spins alone, and a site's is that within a sphere whose radius is about 0.4 of its atom's shortest bond.", "A label such as Co1 counts that element's sites, in the structure's order.", "The polarisation is averaged over about 0.1 eV.", "Moments that are too large can reverse the polarisation's sign, as they do in iron.", "r²SCAN puts the magnetic metals Cr, Fe and Co too low in energy beside many of their compounds, so one that has been made can seem unstable, most of all where that element is among its competing phases.", "In our tests r²SCAN made most magnetic metals' net moments too large, a few by over half. A weak moment can be several times too large, and even a large one may not be real."], "caution": "Some of these results are doubtful; see the notes after them.", "structure": {"cell": {"a": 2.835, "c": 8.521}, "sites": [["Fe", "1a", 0, 0, 0], ["Co", "1d", 0.5, 0.5, 0.5], ["Co", "2h", 0.5, 0.5, 0.1611], ["Al", "2g", 0, 0, 0.3321]], "relaxed_in": "r²SCAN", "starting_structure": "a calculated one from the Alexandria database"}, "values": {"magnetic_order": "ferromagnetic", "kind_of_order_is_decided_in_this_method": true, "net_moment_μB_per_formula_unit": 5.24, "magnetisation_T": 0.89, "site_moments_μB": {"Fe": 3.03, "Co1": -0.16, "Co2": 1.42, "Al": -0.04}, "spin_polarisation_at_fermi_level_percent": 40, "list_of_orders": [{"order": "parallel spins", "energy_meV_per_magnetic_atom": 0}, {"order": "spins opposed in none of the Co2–Fe pairs at 2.43 Å, none of the Co2–Co2 pairs at 2.74 Å and all at 5.77 Å", "energy_meV_per_magnetic_atom": 20}, {"order": "spins opposed in 1/4 of the Co2–Fe pairs at 2.43 Å, none of the Co2–Co2 pairs at 2.74 Å and none at 5.77 Å", "energy_meV_per_magnetic_atom": 190}]}, "ground_state": {"method": "r²SCAN", "program": "dft", "energy_above_hull_meV_per_atom": 22}, "notes_on_the_results": {"notes": ["By their coarse meshes of k-points, the list's energies can be several meV off.", "This is the lowest state found from 15 collinear starts. The list's distances and energies, per magnetic atom, are from rougher runs with fewer k-points, on the structure relaxed from parallel spins. With the two compared states relaxed and with the full k-points, the best other state lies 21 meV per magnetic atom higher. The list leaves out further states, from +270 up. The atoms that count as magnetic here are all of the Fe and 2/3 of the Co."]}}